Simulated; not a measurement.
{"formula": "Rb3CeSb2Te6", "space_group": "C2/m", "property": "magnetic ground state among collinear orders", "method": {"name": "r²SCAN+rVV10", "program": "dft", "known_error": "On compounds of Ce, Yb and the actinides in our tests, it told rightly whether a magnet has a net moment or is an antiferromagnet in 29 of 41, and gave moments to 30 of 43 that have no magnetic order. Its competing phases and elements may have used any of our builds. Put on one zero, their energies agreed within 0.13 meV per atom in nine of ten, but about one magnetic run in fifty ended in another state."}, "notes": ["The moments are spins alone, and a site's is that within a sphere whose radius is about 0.4 of its atom's shortest bond.", "The values with spin–orbit coupling rest on a further run, with no atom moved and the spins started along c. All the others leave it out. A small change in Ce's spin doesn't show that the coupling matters little.", "r²SCAN leaves the 4f electron of trivalent Ce at the Fermi level, which can make an insulator a metal. A partly filled 4f shell has several states in r²SCAN, and a calculation can end in one that is up to 0.1 eV per atom above the lowest.", "The moment on Ce is the spin alone, without the orbital moment, which opposes the spin and is usually larger."], "caution": "Some of these results are doubtful; see the notes after them.", "structure": {"cell": {"a": 7.894, "b": 13.675, "c": 8.838, "beta": 107.36}, "sites": [["Rb", "2a", 0, 0, 0], ["Rb", "4g", 0, 0.3362, 0], ["Ce", "2d", 0, 0.5, 0.5], ["Sb", "4h", 0, 0.1671, 0.5], ["Te", "4i", 0.2233, 0, 0.7011], ["Te", "8j", 0.2396, 0.3281, 0.7024]], "relaxed_in": "r²SCAN+rVV10", "starting_structure": "a calculated one from the Alexandria database"}, "values": {"magnetic_order": "ferromagnetic", "kind_of_order_is_decided_in_this_method": false, "net_moment_μB_per_formula_unit": 1.0, "magnetisation_T": 0.026, "site_moments_μB": {"Ce": 1.05}, "with_spin_orbit": {"sizes_of_spin_moments_μB": {"Ce": 1.04}, "net_spin_moment_μB_per_formula_unit": 0.99}, "without_it_on_the_same_k_points": {"sizes_of_spin_moments_μB": {"Ce": 1.05}, "net_spin_moment_μB_per_formula_unit": 1.0}, "list_of_orders": null}, "ground_state": {"method": "r²SCAN+rVV10", "program": "dft", "energy_above_hull_meV_per_atom": 8}, "notes_on_the_results": {"notes": ["A run with spin–orbit coupling can settle in several states, so it was started both afresh and from the saved density of a run without the coupling. The start from the density gives the values with the coupling, since it ended 50 meV per Ce atom below the fresh start, which had a gap of 0.85 eV. These starts can't rule out a still lower state. Each run that read the density was on the DFT code, and its time includes a repeat of the run that saved it.", "The magnetic order is undecided, since the lowest states are too close to rank with confidence. One of them has opposed spins and no net moment, and the values are for another.", "This is the lowest state found from seven collinear starts. With the full k-points, and relaxed only where that promised a gain, the best other state lies 0.6 meV per Ce higher.", "The rougher runs and the final ones disagree by far more than their k-points explain, so they probably reached different fillings of the orbitals. So the differences from parallel spins in rougher runs aren't couplings of the spins, and the order is in doubt.", "Beside the open 4f shell of trivalent Ce, the gap in r²SCAN+rVV10 usually opens at the 4f levels, and one of this size was typically a third of HSE06's in our tests."]}}